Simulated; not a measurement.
{"title": "The residual resistivity of amorphous Ta72Si18C10", "composition, at.%": {"Ta": 72.1, "Si": 17.9, "C": 10.0}, "series": ["The residual resistivity of amorphous Ta–Si–C with Ta:Si about 4:1", "The residual resistivity of amorphous Ta–Si–C with about 10 at.% C"], "method": "The Kubo–Greenwood formula, summed by our own script on the levels and velocities of plane-wave PAW DFT in VASP 6.6.1, in r²SCAN, PBEsol and LDA, all on structures that PBEsol relaxed at 520 eV on 2×2×2 k-points. Each method has one self-consistent run on each cell, on 8 other inequivalent k-points, at 400 eV, with a Gaussian smearing of 0.1 eV and the PBE PAW datasets C, Si and Ta. The runs have no spin, and no moments were tried. A periodic cell conducts perfectly by itself, so each one's conductivity, as a mean over directions, was summed with an added scattering rate η of 0.1 to 0.5 eV (a Lorentzian's half width), and fitted to 1/(ρ + aη) + cη. The result is the cells' mean ρ, and the extrapolation is our own. The atoms are at rest, so it leaves out phonons, as well as grain boundaries, surfaces, spin–orbit coupling and localisation beyond the cell.", "structures found by": "Three glasses of 140 atoms in a cube were quenched on the learned potential PET-MAD-XS, which has no spin, with every mass set to 40 u. Each random packing was held at 4200 K for 4 ps, cooled to 1260 K at a fixed volume, in 20 ps, and then further at zero pressure. The learned potential PET-MAD relaxed its atoms, and PBEsol then relaxed those and its volume. That is a far faster quench than any real one, and a deposited film may be less dense, differently ordered, partly crystalline or of several phases.", "our tests": "We haven't tested the size of the glass's cell, or the speed of its quench.", "lab check": "This method missed its lab check on glasses. r²SCAN (or PBEsol, for one with moments) was off by a factor of 1.5 on average, where our limit for passing is 1.35, against the measured resistivities of 14 amorphous alloys of transition metals with Si, Al or N. It was too low for 12 of them, and sevenfold too low for the richest in Si. It also put two of Ti with Si in the wrong order, among three pairs that differ only in composition. All were of two elements, only one had N, and none had Cu, Ru, Rh, Ir, B, C, O or two transition metals.", "results": {"r²SCAN": {"the residual resistivity, in µΩ·cm": 181, "the same from each cell alone, µΩ·cm": [182, 178, 184], "the same from η of 0.2 to 0.6 eV, µΩ·cm": 181, "states at the Fermi level, per eV and atom": 0.55}, "PBEsol": {"the residual resistivity, in µΩ·cm": 171, "the same from each cell alone, µΩ·cm": [173, 166, 175], "the same from η of 0.2 to 0.6 eV, µΩ·cm": 171, "states at the Fermi level, per eV and atom": 0.6}, "LDA": {"the residual resistivity, in µΩ·cm": 168, "the same from each cell alone, µΩ·cm": [170, 162, 172], "the same from η of 0.2 to 0.6 eV, µΩ·cm": 168, "states at the Fermi level, per eV and atom": 0.61}}, "the methods' range, as % of their mean": 8, "each element's rough share of the states at the Fermi level within the atoms' spheres, in r²SCAN, %": {"Ta": 97, "Si": 2, "C": 1}, "the relaxed cells, in PBEsol": {"density, g/cm³": 14.2, "shortest and typical distance from an atom of the first element to the nearest of the second, Å": {"C–C": [2.55, 3.34], "C–Si": [2.88, 3.28], "C–Ta": [2.05, 2.11], "Si–Si": [2.4, 2.92], "Si–Ta": [2.45, 2.54], "Ta–Ta": [2.45, 2.76]}}, "the first cell": {"vectors, Å": [[13.08, 0.0, 0.0], [0.0, 13.08, 0.0], [0.0, 0.0, 13.08]], "atoms, Å": [["C", 12.13, 4.59, 7.5], ["C", 8.67, 1.0, 9.42], ["C", 11.91, 9.97, 11.29], ["C", 9.84, 7.54, 11.83], ["C", 11.85, 7.49, 4.49], ["C", 6.39, 5.05, 4.67], ["C", 8.19, 11.69, 7.33], ["C", 8.29, 6.26, 8.11], ["C", 1.98, 0.44, 4.22], ["C", 2.28, 11.06, 2.23], ["C", 6.88, 4.16, 1.72], ["C", 11.27, 10.01, 1.85], ["C", 11.84, 12.59, 2.51], ["C", 8.78, 3.73, 11.18], ["Si", 8.09, 2.78, 6.87], ["Si", 7.09, 8.47, 2.23], ["Si", 4.92, 8.58, 10.89], ["Si", 10.91, 12.26, 5.62], ["Si", 10.92, 4.46, 4.86], ["Si", 2.3, 4.68, 4.16], ["Si", 3.88, 2.1, 1.96], ["Si", 8.24, 0.63, 1.14], ["Si", 2.49, 4.49, 10.31], ["Si", 2.32, 7.33, 8.32], ["Si", 1.57, 13.07, 12.94], ["Si", 8.92, 9.6, 9.18], ["Si", 2.29, 11.6, 8.17], ["Si", 5.29, 11.51, 0.79], ["Si", 4.44, 5.55, 7.15], ["Si", 10.88, 0.56, 12.29], ["Si", 3.33, 8.7, 4.6], ["Si", 4.29, 1.51, 7.14], ["Si", 6.08, 0.75, 11.16], ["Si", 8.5, 9.95, 0.51], ["Si", 1.95, 5.18, 12.65], ["Si", 6.12, 11.97, 4.49], ["Si", 4.07, 2.35, 11.1], ["Si", 8.5, 8.66, 5.39], ["Si", 6.63, 9.96, 9.82], ["Ta", 0.15, 4.25, 11.07], ["Ta", 2.93, 10.59, 0.16], ["Ta", 4.33, 3.6, 8.84], ["Ta", 4.63, 8.12, 6.98], ["Ta", 10.64, 11.04, 7.96], ["Ta", 1.56, 2.45, 3.28], ["Ta", 1.11, 5.05, 8.18], ["Ta", 10.44, 5.13, 2.02], ["Ta", 7.4, 11.98, 12.52], ["Ta", 8.78, 7.18, 0.62], ["Ta", 4.36, 4.79, 12.02], ["Ta", 0.11, 1.53, 11.32], ["Ta", 4.59, 6.17, 4.54], ["Ta", 7.1, 9.87, 7.2], ["Ta", 8.61, 11.33, 5.19], ["Ta", 9.92, 0.22, 3.28], ["Ta", 9.13, 0.47, 7.36], ["Ta", 9.21, 3.05, 9.22], ["Ta", 11.28, 6.09, 12.35], ["Ta", 12.67, 0.99, 1.22], ["Ta", 12.9, 8.24, 7.93], ["Ta", 8.16, 8.76, 11.43], ["Ta", 0.06, 3.41, 5.9], ["Ta", 9.78, 4.9, 7.23], ["Ta", 0.19, 11.23, 1.49], ["Ta", 5.74, 3.52, 6.12], ["Ta", 1.69, 9.07, 2.19], ["Ta", 1.99, 6.5, 5.9], ["Ta", 6.61, 1.71, 8.77], ["Ta", 0.06, 11.2, 6.59], ["Ta", 10.84, 3.25, 11.54], ["Ta", 11.57, 5.75, 9.28], ["Ta", 9.72, 7.73, 7.63], ["Ta", 4.11, 0.43, 12.82], ["Ta", 8.36, 4.22, 4.85], ["Ta", 0.03, 10.33, 9.49], ["Ta", 11.0, 9.24, 5.67], ["Ta", 12.11, 0.88, 7.06], ["Ta", 11.01, 8.37, 10.21], ["Ta", 7.36, 1.23, 4.73], ["Ta", 3.21, 4.55, 1.74], ["Ta", 10.33, 11.8, 1.05], ["Ta", 4.14, 0.75, 4.59], ["Ta", 11.84, 8.04, 2.43], ["Ta", 0.41, 13.05, 9.01], ["Ta", 0.39, 6.71, 0.7], ["Ta", 6.42, 6.57, 11.6], ["Ta", 2.5, 0.03, 2.2], ["Ta", 3.26, 7.51, 12.8], ["Ta", 5.57, 3.51, 3.32], ["Ta", 6.66, 3.69, 10.87], ["Ta", 5.63, 5.86, 1.08], ["Ta", 5.0, 11.27, 11.27], ["Ta", 2.21, 2.54, 13.07], ["Ta", 1.8, 11.29, 4.34], ["Ta", 11.72, 2.82, 3.17], ["Ta", 5.81, 2.81, 0.37], ["Ta", 11.94, 10.77, 3.73], ["Ta", 4.19, 11.0, 5.93], ["Ta", 4.64, 10.69, 8.55], ["Ta", 12.17, 6.35, 6.28], ["Ta", 8.99, 5.89, 10.44], ["Ta", 6.25, 12.76, 6.94], ["Ta", 8.32, 4.45, 0.12], ["Ta", 7.8, 12.15, 9.51], ["Ta", 12.66, 11.86, 11.92], ["Ta", 7.47, 5.93, 2.99], ["Ta", 12.86, 0.42, 4.22], ["Ta", 0.65, 9.07, 12.22], ["Ta", 6.08, 9.1, 4.51], ["Ta", 13.0, 3.91, 0.9], ["Ta", 8.53, 1.44, 11.56], ["Ta", 12.89, 5.59, 3.63], ["Ta", 8.26, 2.75, 2.61], ["Ta", 9.9, 6.73, 4.47], ["Ta", 2.23, 11.92, 10.77], ["Ta", 4.28, 6.38, 9.67], ["Ta", 10.27, 1.97, 5.37], ["Ta", 10.21, 2.37, 0.94], ["Ta", 2.92, 3.49, 6.22], ["Ta", 0.54, 8.59, 4.77], ["Ta", 6.86, 4.73, 8.41], ["Ta", 5.93, 9.12, 0.12], ["Ta", 1.81, 2.34, 8.82], ["Ta", 6.85, 7.6, 8.98], ["Ta", 10.76, 0.45, 9.78], ["Ta", 10.93, 9.13, 13.03], ["Ta", 9.4, 9.42, 2.96], ["Ta", 4.52, 8.09, 2.25], ["Ta", 4.17, 0.26, 9.4], ["Ta", 2.21, 6.77, 2.84], ["Ta", 5.82, 0.5, 2.29], ["Ta", 7.08, 6.54, 6.16], ["Ta", 9.99, 11.13, 11.17], ["Ta", 0.93, 6.9, 10.56], ["Ta", 2.58, 9.2, 10.03], ["Ta", 12.07, 2.92, 8.81], ["Ta", 1.82, 0.72, 6.33], ["Ta", 7.51, 11.38, 2.42], ["Ta", 2.16, 9.44, 6.9], ["Ta", 4.31, 10.83, 3.03]]}, "run_times": ["melting and quenching, on the learned potential PET-MAD-XS, 3 runs (140 atoms): 1,516 to 1,562 s each on 4 vCPUs (AMD EPYC).", "relaxations with the learned potential PET-MAD, and not DFT, 3 runs (140 atoms): 32 to 40 s each on 4 vCPUs (Intel Xeon).", "PBEsol relaxation, in VASP, 3 runs (140 atoms): 1,081 to 1,747 s each on 32 vCPUs (AMD EPYC).", "r²SCAN single point with optical matrix elements, in VASP, 3 runs (140 atoms): 923 to 1,484 s each on 32 vCPUs (AMD EPYC).", "PBEsol single point with optical matrix elements, in VASP, 3 runs (140 atoms): 490 to 698 s each on 32 vCPUs (AMD EPYC, Intel Xeon).", "LDA single point with optical matrix elements, in VASP, 3 runs (140 atoms): 492 to 905 s each on 32 vCPUs (AMD EPYC, Intel Xeon)."]}